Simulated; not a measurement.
{"formula": "Ni3RhGe2", "space_group": "Pmc2_1", "property": "plasma frequency and Fermi velocity", "method": {"name": "r²SCAN", "program": "The DFT code and BoltzTraP2 26.3.1", "known_error": "In our tests on 28 metals, its plasma frequencies missed the measured ones by 13% in the median and were mostly too high, most of all in the magnets Fe and FeSn, at 1.7 and 2.6 times the measured."}, "notes": ["BoltzTraP2 interpolated the bands from 240 irreducible k-points. The sums over the Fermi surface are at 300 K, without spin–orbit coupling. The plasma frequency is Drude's, unscreened. All electrons are taken to have one mean free path λ, which isn't calculated. Correlations that make electrons heavier are left out."], "values": {"plasma_frequency_eV": 2.74, "rms_fermi_velocity_1e5_m_per_s": 3.36, "resistivity_times_mean_free_path_1e-16_ohm_m2": 23.7, "lowest_plasma_frequency_eV": 1.96, "highest_plasma_frequency_eV": 3.39, "resistivity_times_mean_free_path_along_best_axis_1e-16_ohm_m2": 16.3, "resistivity_times_mean_free_path_along_worst_axis_1e-16_ohm_m2": 39.6}, "structure": {"cell": {"a": 3.703, "b": 7.119, "c": 5.623}, "sites": [["Ni", "2a", 0, 0.0658, 0], ["Ni", "2a", 0, 0.3026, 0.3991], ["Ni", "2b", 0.5, 0.1877, 0.6929], ["Rh", "2b", 0.5, 0.4321, 0.0859], ["Ge", "2a", 0, 0.3718, 0.8033], ["Ge", "2b", 0.5, 0.1224, 0.2858]], "relaxed_in": "r²SCAN", "starting_structure": "a calculated one from the Alexandria database"}, "ground_state": {"method": "r²SCAN", "program": "dft", "energy_above_hull_meV_per_atom": 4, "magnetic_order": "none"}, "notes_on_the_results": {"notes": ["The plasma frequency is 3.39 eV along a, 2.68 along c and 1.96 along b, with a root mean square of 2.74. On their own k-mesh, these sums have 0.31 states per eV and atom at the Fermi level.", "The resistivity times λ is 16.3 × 10⁻¹⁶ Ω m² along a, 25.2 along c and 39.6 along b, with a harmonic mean of 23.7."]}, "run_times": {"this_property": ["r²SCAN single point with band energies, 3 runs (12 atoms, 280 k-points): from 14 s (bands at 99 k-points) to 27 s (bands at 320 k-points) on 16 vCPUs (AMD EPYC), summing to 65 s.", "BoltzTraP2, band interpolation and Boltzmann transport, 2 runs (12 atoms, 6 bands): 3 s (99 irreducible k-points) and 4 s (240 irreducible k-points) on 4 vCPUs (AMD EPYC).", "Together these used 18 vCPU-minutes."]}}